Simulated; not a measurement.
{"formula": "ZrTi2C3", "space_group": "P-3m1", "property": "band gap", "method": {"name": "HSE06, without phonons or spin–orbit coupling", "program": "our DFT code", "known_error": "In our tests HSE06 closed several narrow gaps, of up to 0.3 eV, and an optical one of 0.75 eV. A zero can also be false where the real crystal has a lower symmetry."}, "structure": {"cell": {"a": 3.162, "c": 7.71}, "sites": [["Zr", "1a", 0, 0, 0], ["Ti", "2d", "1/3", "2/3", 0.3407], ["C", "1b", 0, 0, 0.5], ["C", "2d", "1/3", "2/3", 0.8186]], "relaxed_in": "r²SCAN", "starting_structure": "a calculated one from the Open Quantum Materials Database"}, "values": {"band_gap_eV": 0.0}, "ground_state": {"method": "r²SCAN", "program": "our DFT code", "energy_above_hull_meV_per_atom": 61, "band_gap_eV": 0.0, "magnetic_order": "none"}, "repeats": [{"of": "relaxation and ground state", "report": ["VASP relaxed ZrTi₂C₃ again in r²SCAN, from our DFT code's structure but with its own starting spins, with VASP's own PAW files and energies of the elements. Our DFT code's values are in brackets.", "It has space group P-3m1, with a = 3.162 Å (3.162 Å), c = 7.710 Å (7.710 Å), and no atom shifted by more than 0.001 Å within the cell.", "Formation energy: −0.926 eV per atom (−0.927).", "Volume: 11.13 Å³ per atom (11.13).", "Gap in HSE06: 0.00 eV (0.00).", "Gap in r²SCAN: 0.00 eV (0.00)."], "run_times": {"this_calculation": ["The learned potential PET-OMat, finite-difference Hessian to precondition DFT's relaxation (6 atoms): 8 s on 4 vCPUs (Intel Xeon).", "Our DFT code, HSE06 single point with band energies (6 atoms, 50 k-points, bands at 2 k-points): 10 s on 16 vCPUs (AMD EPYC)."]}}], "run_times": {"this_property": ["Our DFT code, HSE06 single point with band energies (6 atoms, 243 k-points, bands at 5 k-points): 49 s on 16 vCPUs (AMD EPYC)."]}}